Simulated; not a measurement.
{"formula": "ZnCr2TiO6", "space_group": "R3", "property": "relaxed structure and formation energy", "method": {"name": "r²SCAN+U (U = 1 eV on Cr and 1.4 eV on Ti)", "program": "dft", "known_error": "On oxides and halides with a U in our tests, it missed measured formation enthalpies by 0.03 eV per atom and volumes by 1% on average. Its competing phases and elements may have used any of our builds. Put on one zero, their energies agreed within 0.13 meV per atom in nine of ten, but about one magnetic run in fifty ended in another state."}, "notes": ["A learned potential took the relaxation's first steps, and DFT finished it. No distortion of lower symmetry was looked for, except any that an order of spins or orbitals brings, so the crystal may be unstable against one.", "The hull is built from a list of measured and predicted phases of these elements, in the same method. Most of those were relaxed by a learned potential and then loosely by DFT, which in a few left the potential's cell as it was.", "The energies of the metals with a U, and of O₂, F₂ and Cl₂, each have a shift that is fitted to measured formation enthalpies.", "A label such as Cr1 counts that element's sites, in the structure's order.", "The formation energy is relative to hcp Zn, Cr's fitted energy, Ti's fitted energy and O₂'s fitted energy.", "Our list of phases has no other structure of this formula, so none was compared.", "In our tests on oxides, the gap in r²SCAN with a U missed measured ones by 0.5 eV on average, and was about as often too wide as too narrow.", "r²SCAN+U can choose the wrong magnetic order, or give one to a crystal that really has none."], "values": {"formation_energy_eV_per_atom": -2.504, "energy_above_hull_meV_per_atom": 70, "band_gap_eV": 2.53, "gap_is_direct": false, "least_direct_gap_eV": 2.56, "density_g_per_cm3": 5.19, "volume_Å3_per_atom": 10.03, "magnetic_order": "ferromagnetic", "kind_of_order_is_decided_in_this_method": true, "net_moment_μB_per_formula_unit": 6.0, "dimensions_of_bonding": 3, "is_polar": true, "nearest_neighbours_Å": {"Ti–O": 1.89, "Zn–O": 1.96, "Cr–O": 1.97}, "neighbours": {"Zn": "6 O (3 at 1.96 and 3 at 2.33 Å) [ZnO₆ octahedron, uneven bonds, angles 73 to 110°]", "Cr1": "6 O (3 at 1.97 and 3 at 2.02 Å) [CrO₆ octahedron, angles 83 to 98°]", "Cr2": "6 O at 2.00 Å [CrO₆ octahedron, angles 80 to 97°]", "Ti": "6 O (3 at 1.89 and 3 at 2.08 Å) [TiO₆ octahedron, angles 77 to 105°]", "O1": "1 Ti at 1.89 Å, 2 Cr at 2.00 and 2.02 Å and 1 Zn at 2.33 Å", "O2": "1 Zn at 1.96 Å, 2 Cr at 1.97 and 2.00 Å and 1 Ti at 2.08 Å"}, "shortest_distances_of_other_pairs_Å": {"Cr–Ti": 2.78, "Zn–Cr": 2.95, "Zn–Ti": 3.59, "Cr–Cr": 3.69}, "lowest_mixture_of_other_formulas": [{"formula": "ZnCr2O4", "space_group": "Fd-3m", "share_of_atoms": 0.7, "formation_energy_eV_per_atom": -2.261, "structure_is_from": "the Materials Project"}, {"formula": "TiO2", "space_group": "I4_1/amd", "share_of_atoms": 0.3, "formation_energy_eV_per_atom": -3.301, "structure_is_from": "the Materials Project"}], "energy_above_that_mixture_meV_per_atom": 70}, "structure": {"cell": {"a": 5.045, "c": 13.645}, "sites": [["Zn", "3a", 0, 0, 0], ["Cr", "3a", 0, 0, 0.2161], ["Cr", "3a", 0, 0, 0.7173], ["Ti", "3a", 0, 0, 0.5135], ["O", "9b", -0.0013, 0.3151, 0.1249], ["O", "9b", 0.0484, 0.6854, 0.2863]], "relaxed_in": "r²SCAN+U (U = 1 eV on Cr and 1.4 eV on Ti)", "before_relaxation": {"source": "a calculated one from the Alexandria database", "space_group": "R3", "cell": {"a": 5.12, "c": 13.87}, "sites": [["Zn", "3a", 0, 0, 0], ["Cr", "3a", 0, 0, 0.2186], ["Cr", "3a", 0, 0, 0.7197], ["Ti", "3a", 0, 0, 0.5153], ["O", "9b", 0.0021, 0.3185, 0.1278], ["O", "9b", 0.0489, 0.6843, 0.2884]]}}, "notes_on_the_results": {"notes": ["Through its 6 O, Zn shares a face with 1 Cr, edges with 3 Cr, and corners with 3 Cr and 6 Ti. Through its 6 O, Cr1 shares a face with 1 Zn, edges with 3 Ti, and corners with 3 Zn and 6 Cr (Cr–O–Cr 133 to 138°). Through its 6 O, Cr2 shares a face with 1 Ti, edges with 3 Zn, and corners with 6 Cr (Cr–O–Cr 133 to 138°) and 3 Ti. Through its 6 O, Ti shares a face with 1 Cr, edges with 3 Cr, and corners with 6 Zn and 3 Cr.", "The TiO₂ in the mixture lies 8 meV per atom below its usual form, which is in space group P4_2/mnm (COD 9001681).", "Occupations of the d shells' natural orbitals, out of 1 for each spin, with U = 1 eV on Cr and 1.4 eV on Ti: Cr1, majority 0.98 × 3, 0.31 × 2 and minority 0.23 × 2, 0.09 × 3; Cr2, majority 0.98 × 3, 0.31 × 2 and minority 0.23 × 2, 0.09, 0.08 × 2; Ti, majority 0.30 × 2, 0.18, 0.17 × 2 and minority 0.29 × 2, 0.17, 0.16 × 2.", "The band gap runs from the top of the valence bands at a point near k = (0, 0, 1) in the majority spin to the bottom of the conduction bands at the zone-boundary point k = (0, 0.5, 1) in the other. The least direct gap within one spin lies at a point near k = (0, 0, 1.15). Here k is in the reciprocal axes of the conventional cell."]}, "run_times": {"relaxation_and_ground_state": ["The learned potential PET-OMat, first guess at the structure, which DFT may not use (10 atoms): 10 s on 4 vCPUs (AMD EPYC).", "r²SCAN+U single point, 8 runs: from 9 s (10 atoms, 98 k-points, spin-polarised, light settings) to 18 s (20 atoms, 49 k-points, spin-polarised, light settings) on 4 vCPUs (AMD EPYC), summing to 96 s.", "r²SCAN+U single point, 10 runs (spin-polarised): from 10 s (10 atoms, 432 k-points) to 62 s (40 atoms, 128 k-points) on 16 vCPUs (AMD EPYC), summing to 3.7 min.", "r²SCAN+U relaxation, 2 runs (spin-polarised, 6 steps): 8 s (10 atoms, 98 k-points) and 11 s (20 atoms, 49 k-points) on 16 vCPUs (AMD EPYC).", "r²SCAN+U single point with band energies, 2 runs (10 atoms, 8×8×8 k-mesh, spin-polarised): 12 s (bands at 90 k-points) and 12 s (bands at 31 k-points) on 16 vCPUs (AMD EPYC).", "Together these used 78 vCPU-minutes."]}}